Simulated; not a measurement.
{"material": "amorphous SiO₂/largely crystalline HfO₂ with an oxide layer of 50% Na and 50% Tc, at 10.9×10¹⁴ cations/cm²", "family": "thinner and thicker dipole layers between amorphous silica and largely crystalline hafnia", "design": {"dopant": "Na", "codopant": "Tc", "share": 50, "cations": 12}, "added_cations_1e14_per_cm2": {"Na": 5.44, "Tc": 5.44}, "method": "Learned potentials made this structure. NEP89 quenched the two films, and PET-MAD relaxed them, and then, with every mass set to 25 u, melted the middle of the stack at 5000 K, held it at 3200 K for 4.5 ps, cooled it to 1400 K in 9 ps and then to 100 K, and relaxed it. r²SCAN at 500 eV (PAW, Γ point, dipole correction) then relaxed it for up to 12 steps, towards 0.12 eV/Å. Atoms tagged 0 stayed where the potentials put them, and those tagged 2 moved as one body. The undoped stacks' and crystalline oxides' values were calculated beforehand in the DFT code, with the same PAW files. A threshold shift is the vacuum step of a blank, which is the same stack with a layer of HfO₂, less this stack's. In trials with Tc alone, at eight cations a cell, no chain of bonds joined the silica to the hafnia in 8 of 11 cells. The shift of such a cell is that of two separate faces with the oxide between them, and not of a bonded gate stack. The blank's layer has as many cations as this one. What HSE06 adds to the blank is taken from a blank with eight. No cell was tested for whether bonds still join the silica to the hafnia.", "check_against_measurements": "At this dose the method failed its check. With La, Al and Y, mean shifts from the blank were 0.37 V off, where predicting no shift gives 0.29, though the three came out in the measured order. From the stack with no layer, which wasn't the check's zero, they were 0.20 V off. The measured values were interpolated or scaled from other doses, and the other elements and quantities are unchecked at this one. No measured shift was compared for Na. No measured shift was compared for Tc.", "limits": "There is no silicon channel, gate metal or fixed charge, and the layer was put at the interface by hand. The potentials have no explicit long-range electrostatics. PET-MAD's energies favour large dipoles more than r²SCAN's do, so it probably exaggerates differences between layers. The slab's free faces can set its gap. The melt's height is fixed by an assumed volume for each oxide, which the added thickness mostly repeats.", "note": "This is one small glass. Its step scatters from glass to glass by 0.6 to 1.2 V, depending on the layer, so only the mean of many is a prediction. A state's shares are as the DFT code divides it among the atoms, and another division would give other shares.", "zero_of_the_shifts": "The blank only adds HfO₂ to HfO₂, which should shift nothing, yet its vacuum step lies 0.41 ± 0.05 V from that of the stack with no layer, for an unknown cause. So the zero of these shifts is unsure by about that much, and those from the blank were mostly more negative than the measured ones.", "r2SCAN": {"vacuum_step_hafnia_less_silica_eV": 1.206, "slab_gap_eV": 1.221, "highest_filled_state_shares": {"O": 0.95, "Si": 0.0, "Hf": 0.05, "Tc": 0.0, "Na": 0.0}, "lowest_empty_state_shares": {"O": 0.49, "Si": 0.0, "Hf": 0.01, "Tc": 0.49, "Na": 0.01}, "threshold_shift_V": -2.263, "largest_force_left_eV_per_angstrom": 0.09, "dopants": {"Na": {"effective_coordination_number": 4.88, "oxygen_bond_angstrom": 2.357, "share_of_its_oxygens_on_Si": 0.0, "share_of_its_oxygens_on_Hf": 0.38}, "Tc": {"effective_coordination_number": 3.98, "oxygen_bond_angstrom": 1.713, "share_of_its_oxygens_on_Si": 0.0, "share_of_its_oxygens_on_Hf": 0.25}}, "Si_O_Si_bridges": 48, "oxygens_on_one_Si": 0, "O_O_bonds": 0}, "structure_from_the_learned_potentials": {"cell_angstrom": [10.5, 10.5, 32.0], "elements": "O Si O O Si O O O Si O O O Si Si O O Si O O Si Si Si O O O O O O O Si Si O O Si O Si Si O Si O O O O O O O Si O O Si O Si O Si O Si O O O Si O O O Si O O Si Si O O O O O O Hf O O Hf O Hf O Hf O O Hf O O O O O O Hf O O Hf Hf O O Hf O Hf O O O O O O Hf Hf Hf O Hf O Hf Hf O Hf O O O O Hf O O O Hf Hf O O Hf O O O Hf O O Hf O O O Hf O O O O O O Tc Tc O O O O Na O Na O O O Na O O O O Tc Tc O O O O Na O O O Tc O Na O Tc Na", "tags": "111010011110011110000000011011011100110100001000111110100110100100001011222122221211212122112121111122112111112221121122112212211222121112221221111111111111111111111111111111111111", "positions_angstrom": [[0.402, 8.401, 12.353], [9.714, 9.452, 11.982], [5.977, 6.188, 9.066], [5.727, 4.44, 7.28], [4.114, 8.211, 11.608], [9.86, 3.636, 5.881], [4.069, 10.345, 7.619], [7.53, 7.877, 10.407], [0.701, 1.554, 11.82], [6.861, 3.903, 9.673], [5.608, 8.005, 12.324], [3.89, 1.062, 5.277], [5.192, 7.603, 6.065], [6.148, 1.194, 10.839], [0.957, 4.657, 9.919], [3.242, 5.724, 9.078], [1.637, 5.962, 9.19], [2.062, 2.992, 5.63], [9.553, 6.292, 6.039], [6.739, 4.906, 8.438], [4.602, 10.347, 6.074], [10.162, 10.208, 6.507], [0.714, 2.523, 7.817], [4.682, 3.587, 5.193], [3.867, 2.398, 7.535], [8.255, 8.996, 12.67], [2.223, 1.281, 12.27], [0.279, 1.008, 5.709], [8.946, 2.353, 9.139], [8.501, 8.648, 9.332], [3.622, 2.554, 5.916], [1.362, 7.221, 10.198], [4.854, 1.559, 11.764], [6.954, 8.716, 11.672], [6.201, 0.14, 6.242], [4.479, 6.776, 8.908], [1.327, 7.181, 11.823], [0.59, 1.4, 10.225], [4.22, 1.172, 8.561], [3.207, 0.987, 9.816], [7.399, 4.626, 5.305], [4.439, 8.884, 5.367], [8.222, 4.952, 7.752], [5.248, 6.187, 5.27], [5.688, 1.341, 9.273], [1.017, 6.368, 7.746], [5.783, 4.693, 5.688], [9.318, 7.638, 8.374], [0.615, 5.763, 12.234], [0.163, 4.466, 11.344], [3.638, 9.72, 11.794], [3.474, 0.776, 11.409], [10.181, 0.444, 12.462], [8.778, 4.847, 6.205], [6.486, 10.149, 11.128], [7.301, 9.563, 6.744], [8.658, 9.953, 5.966], [6.777, 0.954, 15.911], [2.929, 7.28, 12.286], [10.303, 7.266, 7.13], [7.453, 2.06, 11.259], [10.142, 0.188, 8.061], [4.367, 7.405, 7.435], [8.145, 3.167, 10.286], [7.586, 9.566, 8.347], [0.325, 8.695, 6.476], [10.347, 1.604, 8.828], [0.586, 2.57, 6.201], [9.075, 4.286, 11.013], [6.732, 8.081, 6.342], [9.466, 9.477, 10.37], [4.302, 7.908, 10.045], [8.693, 9.302, 24.793], [5.193, 6.579, 24.992], [1.694, 8.053, 26.378], [6.995, 8.058, 22.947], [3.435, 1.657, 26.802], [10.44, 0.216, 25.272], [5.186, 4.049, 24.795], [10.44, 5.465, 25.279], [4.189, 1.672, 19.661], [5.195, 8.052, 26.382], [3.551, 5.123, 23.132], [6.19, 5.789, 16.442], [6.941, 0.215, 25.279], [6.544, 6.013, 19.243], [6.939, 1.654, 26.807], [7.248, 0.389, 23.152], [10.443, 9.348, 26.745], [1.691, 6.578, 24.99], [4.476, 4.51, 20.82], [5.516, 3.074, 19.724], [1.69, 1.329, 24.986], [8.877, 5.945, 20.691], [8.687, 2.801, 26.383], [1.633, 9.081, 22.605], [3.267, 7.768, 22.878], [9.891, 1.317, 16.254], [6.984, 10.047, 19.906], [6.951, 1.571, 20.034], [1.688, 2.8, 26.379], [6.946, 9.348, 26.755], [3.967, 0.574, 16.461], [2.284, 2.268, 22.057], [3.443, 6.909, 26.802], [9.992, 2.098, 18.909], [2.128, 10.151, 20.996], [5.284, 4.078, 22.665], [7.085, 6.582, 21.432], [3.666, 0.975, 21.447], [10.44, 1.654, 26.803], [3.441, 5.465, 25.277], [8.692, 6.579, 24.991], [0.046, 6.329, 21.578], [0.959, 3.545, 22.716], [8.69, 1.332, 24.99], [7.797, 1.944, 21.895], [1.478, 4.856, 21.256], [3.445, 9.351, 26.753], [10.444, 6.906, 26.806], [8.679, 5.141, 17.599], [8.667, 9.369, 22.64], [5.198, 9.299, 24.797], [5.191, 1.328, 24.993], [6.746, 5.414, 23.1], [8.694, 8.052, 26.38], [6.94, 5.464, 25.28], [10.449, 5.297, 23.231], [9.709, 2.745, 22.044], [3.44, 0.215, 25.276], [6.931, 4.097, 26.756], [1.697, 9.3, 24.792], [8.682, 0.247, 21.07], [5.187, 2.803, 26.381], [4.188, 3.936, 18.141], [0.003, 10.432, 23.136], [5.041, 8.732, 22.749], [8.682, 4.051, 24.798], [6.945, 6.905, 26.807], [1.688, 4.05, 24.796], [3.264, 6.185, 21.421], [10.433, 4.097, 26.752], [3.436, 4.1, 26.753], [3.537, 10.304, 23.175], [3.058, 6.234, 19.148], [7.825, 8.425, 20.686], [8.412, 10.369, 18.169], [0.608, 7.316, 15.772], [7.303, 6.176, 17.676], [9.815, 8.382, 15.402], [5.332, 9.93, 21.122], [5.43, 8.852, 15.5], [3.46, 8.564, 17.398], [1.985, 8.615, 19.14], [5.318, 2.152, 22.177], [8.924, 3.969, 19.708], [1.652, 7.474, 21.044], [3.144, 5.716, 16.336], [5.825, 9.759, 18.198], [0.358, 1.042, 20.994], [0.709, 10.233, 18.157], [6.969, 3.775, 21.152], [2.01, 7.87, 14.957], [5.182, 3.148, 15.349], [9.879, 0.746, 17.86], [4.683, 9.61, 16.867], [6.604, 3.07, 17.835], [7.928, 3.411, 15.371], [1.411, 4.233, 17.901], [0.86, 7.272, 17.469], [10.095, 3.814, 16.202], [10.223, 8.025, 22.583], [0.466, 3.114, 12.201], [5.113, 7.122, 21.312], [2.907, 5.052, 17.883], [0.23, 5.733, 15.241], [7.816, 9.378, 15.388], [7.785, 7.781, 17.406], [6.597, 2.651, 16.106], [4.186, 6.962, 14.749]]}, "structure_after_r2SCAN": {"cell_angstrom": [10.5, 10.5, 32.0], "elements": "O Si O O Si O O O Si O O O Si Si O O Si O O Si Si Si O O O O O O O Si Si O O Si O Si Si O Si O O O O O O O Si O O Si O Si O Si O Si O O O Si O O O Si O O Si Si O O O O O O Hf O O Hf O Hf O Hf O O Hf O O O O O O Hf O O Hf Hf O O Hf O Hf O O O O O O Hf Hf Hf O Hf O Hf Hf O Hf O O O O Hf O O O Hf Hf O O Hf O O O Hf O O Hf O O O Hf O O O O O O Tc Tc O O O O Na O Na O O O Na O O O O Tc Tc O O O O Na O O O Tc O Na O Tc Na", "tags": "111010011110011110000000011011011100110100001000111110100110100100001011222122221211212122112121111122112111112221121122112212211222121112221221111111111111111111111111111111111111", "positions_angstrom": [[0.396, 8.408, 12.329], [9.703, 9.458, 11.98], [5.978, 6.189, 9.054], [5.727, 4.44, 7.28], [4.11, 8.204, 11.61], [9.86, 3.636, 5.881], [4.069, 10.345, 7.619], [7.524, 7.867, 10.388], [0.7, 1.553, 11.817], [6.859, 3.902, 9.666], [5.606, 8.007, 12.295], [3.89, 1.062, 5.277], [5.192, 7.603, 6.065], [6.148, 1.182, 10.827], [0.956, 4.656, 9.908], [3.243, 5.72, 9.065], [1.638, 5.964, 9.194], [2.062, 2.992, 5.63], [9.553, 6.292, 6.039], [6.739, 4.906, 8.438], [4.602, 10.347, 6.074], [10.162, 10.208, 6.507], [0.714, 2.523, 7.817], [4.682, 3.587, 5.193], [3.867, 2.398, 7.535], [8.255, 8.99, 12.633], [2.221, 1.278, 12.26], [0.279, 1.008, 5.709], [8.943, 2.352, 9.126], [8.501, 8.648, 9.336], [3.622, 2.554, 5.916], [1.353, 7.222, 10.189], [4.856, 1.548, 11.748], [6.953, 8.711, 11.661], [6.201, 0.14, 6.242], [4.479, 6.776, 8.908], [1.321, 7.185, 11.818], [0.595, 1.404, 10.217], [4.22, 1.172, 8.561], [3.206, 0.992, 9.808], [7.399, 4.626, 5.305], [4.439, 8.884, 5.367], [8.222, 4.952, 7.752], [5.248, 6.187, 5.27], [5.69, 1.345, 9.257], [1.017, 6.368, 7.746], [5.783, 4.693, 5.688], [9.318, 7.638, 8.374], [0.608, 5.766, 12.219], [0.163, 4.469, 11.336], [3.627, 9.714, 11.768], [3.472, 0.77, 11.404], [10.173, 0.451, 12.444], [8.778, 4.847, 6.205], [6.49, 10.138, 11.086], [7.301, 9.563, 6.744], [8.658, 9.953, 5.966], [6.507, 1.174, 15.816], [2.915, 7.282, 12.27], [10.303, 7.266, 7.13], [7.448, 2.056, 11.243], [10.142, 0.188, 8.061], [4.367, 7.405, 7.435], [8.143, 3.164, 10.28], [7.586, 9.566, 8.347], [0.325, 8.695, 6.476], [10.347, 1.604, 8.828], [0.586, 2.57, 6.201], [9.077, 4.284, 10.994], [6.732, 8.081, 6.342], [9.469, 9.48, 10.357], [4.295, 7.903, 10.039], [8.45, 9.292, 24.714], [4.951, 6.57, 24.913], [1.451, 8.044, 26.299], [6.758, 8.074, 22.88], [3.192, 1.648, 26.723], [10.197, 0.207, 25.193], [4.944, 4.04, 24.716], [10.197, 5.456, 25.2], [3.948, 1.611, 19.534], [4.953, 8.043, 26.303], [3.286, 5.098, 23.045], [5.993, 5.995, 16.371], [6.698, 0.206, 25.2], [6.29, 6.09, 19.159], [6.696, 1.645, 26.728], [7.008, 0.418, 23.057], [10.201, 9.339, 26.666], [1.448, 6.569, 24.911], [4.27, 4.557, 20.736], [5.244, 3.028, 19.73], [1.447, 1.32, 24.907], [8.618, 5.974, 20.6], [8.445, 2.792, 26.304], [1.378, 9.054, 22.538], [3.036, 7.76, 22.812], [9.707, 1.703, 16.265], [6.771, 10.091, 19.851], [6.775, 1.613, 19.944], [1.445, 2.791, 26.3], [6.704, 9.339, 26.676], [3.683, 0.762, 16.442], [2.043, 2.262, 21.953], [3.2, 6.899, 26.723], [9.866, 2.137, 18.998], [1.852, 10.132, 20.914], [5.039, 4.081, 22.605], [6.842, 6.617, 21.392], [3.391, 0.944, 21.337], [10.197, 1.644, 26.724], [3.198, 5.456, 25.198], [8.45, 6.57, 24.912], [-0.197, 6.323, 21.479], [0.771, 3.574, 22.645], [8.447, 1.322, 24.911], [7.627, 1.964, 21.833], [1.252, 4.858, 21.154], [3.203, 9.342, 26.674], [10.202, 6.897, 26.727], [8.436, 5.21, 17.566], [8.435, 9.374, 22.57], [4.956, 9.29, 24.718], [4.948, 1.318, 24.914], [6.474, 5.439, 23.025], [8.452, 8.043, 26.301], [6.698, 5.455, 25.201], [10.226, 5.31, 23.134], [9.507, 2.768, 21.989], [3.198, 0.206, 25.197], [6.688, 4.088, 26.677], [1.454, 9.291, 24.713], [8.465, 0.258, 20.99], [4.945, 2.794, 26.302], [3.811, 3.876, 18.123], [-0.236, 10.42, 23.054], [4.799, 8.747, 22.676], [8.439, 4.042, 24.719], [6.702, 6.896, 26.728], [1.445, 4.04, 24.717], [3.033, 6.195, 21.358], [10.19, 4.088, 26.674], [3.194, 4.091, 26.674], [3.309, 10.302, 23.072], [2.791, 6.252, 19.054], [7.581, 8.458, 20.612], [8.324, 10.501, 18.054], [0.341, 7.673, 15.711], [7.1, 6.284, 17.644], [9.74, 8.956, 15.392], [5.117, 9.937, 21.02], [5.131, 9.073, 15.417], [3.263, 8.725, 17.411], [1.689, 8.709, 19.104], [5.006, 2.188, 21.971], [8.657, 3.977, 19.67], [1.417, 7.474, 20.966], [2.834, 5.696, 16.284], [5.682, 9.943, 18.032], [0.128, 1.048, 20.998], [0.633, 10.436, 17.907], [6.741, 3.769, 21.137], [1.836, 8.002, 14.938], [4.903, 3.373, 15.312], [9.768, 0.936, 17.79], [4.424, 9.805, 16.816], [6.325, 3.225, 17.784], [7.644, 3.644, 15.31], [1.041, 4.324, 17.852], [0.566, 7.509, 17.394], [9.856, 4.119, 16.071], [9.969, 8.02, 22.477], [0.469, 3.116, 12.181], [4.879, 7.153, 21.226], [2.592, 5.041, 17.836], [-0.301, 6.198, 15.117], [7.587, 9.609, 15.877], [7.66, 7.881, 17.466], [6.325, 2.863, 16.049], [4.111, 6.994, 15.015]]}, "run_times": ["melt and quench of 2 cells with the learned potential PET-MAD, 64 runs (180 atoms): 3,535 to 6,091 s each on 4 vCPUs (AMD EPYC).", "r²SCAN relaxation, 128 runs (180 atoms): 208 to 1,401 s each on 16 vCPUs (AMD EPYC, Intel Xeon).", "HSE06 single point (180 atoms): 2,008 s on 16 vCPUs (AMD EPYC)."]}